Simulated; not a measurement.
{"step": "CH3N(CH)NH2* → CH3NCH* + NH2*", "face": "W(110)", "about": "Part of a network of reactions for the thermal atomic layer deposition of W on itself. The slab was cut from the crystal at rev-vdW-DF2's lattice (a = 3.172 Å), and is 6.7 Å thick, with its lowest 50% of atoms held. In rev-vdW-DF2's tests of this slab with Cl, CO and an adatom, a finer k-mesh than the energies' moved an energy of adsorption by up to 0.04 eV (2.1%), a wider cell (where the site was the same) by 0.010 eV (0.5%), and more held layers by 0.02 eV (0.8%), where the percentages are of those energies' mean size.", "method": "Plane-wave PAW DFT in our DFT code. rev-vdW-DF2 made the structures and vibrations, from starts that learned potentials proposed, and r²SCAN+rVV10, optB88-vdW and RPBE are single points on those structures. optB88-vdW is close kin to rev-vdW-DF2, so their agreement shows little, and RPBE has no dispersion, so it binds large fragments too weakly. A star marks what is adsorbed. Each fragment is alone in its cell on a clean face, where a film that grows is crowded and rough. Energies are electronic, with no zero-point energy unless they say so. The slab is W64, with its lowest 32 atoms held, in a cell of 1.14 nm² by 25 Å, with a dipole correction. Its k-mesh is 3×3 for structures and 3×3 for energies, which are extrapolated from a Gaussian smearing of 0.2 eV. Each energy had a search for lower electronic states. rev-vdW-DF2's also tested for a magnet, and the other methods have spin only where it found one. Wavenumbers are with the slab held still, so by the reduced mass the stretch of a bond to one of its atoms is too low, by up to about half where that atom is much the lighter. Reactants and products are each at their lowest found, and apart, from runs that aren't among those timed here. Atoms count as bonded within 1.22 times the sum of their covalent radii plus 0.1 Å, and hollows of different stacking aren't told apart.", "search": "The learned potential PET-MAD began 18 scans and 40 guesses with the bonds half made, and refined the lowest, which it also tried at 24 other places. Another learned potential climbed from 32 copies of the lowest tops. DFT tried 4 of the lowest paths, and a lower one may exist. Moves between sites and conformers are taken to be faster than the step. One calculator jumped between all these structures, which is the likely cause of any warning on its trajectory's energy.", "known_errors": ["Against 15 barriers of small molecules on Ru, Rh, Ir and NiAl, derived from measurements (three are those of functionals that match molecular beams, one of them RPBE), the mean absolute error was 0.41 eV (46% of the mean size) in rev-vdW-DF2, 0.50 (55%) in r²SCAN+rVV10, 0.35 (39%) in optB88-vdW and 0.16 (18%) in RPBE. On average rev-vdW-DF2 put the 7 from the gas 0.56 eV (77%) too low, the 5 splittings on the surface 0.29 eV (31%) too low and the 3 recombinations 0.28 eV (22%) too high. In rev-vdW-DF2, 29 differences between them of over 0.2 eV (0.87 on average) were 58% off, and 86% had the right sign. So rev-vdW-DF2 missed our pass mark (0.2 eV and 25%, with differences under 50% off and 85% right in sign). RPBE met it. Trends between faces are barely tested. No measured case had a halogen, a precursor or a large ligand, or was on Mo or a silicide.", "A random 162 steps were searched again on PET-MAD alone, about three times as hard and from another seed. In rev-vdW-DF2 its top was over 0.1 eV lower (about 14% of a typical barrier) in 24, and that much higher in 11. Only 10 of the lower ones were converged saddles that lead to the products, and those were at most 0.5 eV lower.", "As a test of the program alone, VASP made r²SCAN+rVV10 single points on the same structures for 1099 steps of smaller fragments without spin. Its barriers differed from our DFT code's by a mean 0.004 eV (0.6% of their mean size), and by at most 0.03."], "outcome": "The top is a saddle that was converged on DFT's forces, with a negative curvature along its mode. DFT relaxations from its two sides gave the structures before and after it. Those could stop at 0.05 eV/Å, so either may be a shelf and no true minimum.", "top_above_the_reactants_eV": {"rev-vdW-DF2": 0.28, "r²SCAN+rVV10": 0.41, "optB88-vdW": 0.2, "RPBE": 0.27, "range": "0.21 eV, 72% of their mean size (0.21 eV without RPBE)"}, "reaction_energy_eV": {"rev-vdW-DF2": -2.43, "r²SCAN+rVV10": -2.66, "optB88-vdW": -2.44, "RPBE": -2.41, "range": "0.25 eV, 10% of their mean size (0.23 eV without RPBE)", "signs": "agree"}, "rates": {"about": "By transition-state theory, at kT/h over the highest in free energy of the top and the two sides, with no tunnelling, diffusion or count of equivalent paths. Where two fragments meet, a constant is per site, and is to be multiplied by both coverages. The adsorbate's atoms vibrate harmonically on a rigid slab, with imaginary modes and those under 50 cm⁻¹ raised to that, which understates the entropy of what is loosely bound.", "°C": [200, 300, 400], "forward": {"rev-vdW-DF2_zero_point_change_to_the_top_eV": -0.07, "rev-vdW-DF2_prefactor_over_the_top_at_300_°C_per_s": "1.2e+13", "log10_rate_constant_per_s": {"rev-vdW-DF2": [10.8, 11.3, 11.6], "r²SCAN+rVV10": [9.4, 10.1, 10.6], "optB88-vdW": [11.7, 12.0, 12.2], "RPBE": [10.9, 11.4, 11.7], "range": [2.3, 1.9, 1.6], "range_without_RPBE": [2.3, 1.9, 1.6]}}, "backward": {"rev-vdW-DF2_zero_point_change_to_the_top_eV": 0.0, "rev-vdW-DF2_prefactor_over_the_top_at_300_°C_per_s": "2.6e+12", "log10_rate_constant_per_s": {"rev-vdW-DF2": [-16.4, -11.4, -7.9], "r²SCAN+rVV10": [-20.2, -14.5, -10.5], "optB88-vdW": [-15.6, -10.7, -7.3], "RPBE": [-16.1, -11.1, -7.6], "range": [4.6, 3.8, 3.2], "range_without_RPBE": [4.6, 3.8, 3.2]}}}, "in_rev-vdW-DF2": {"apart": {"CH3N(CH)NH2*": "C to 3 W; N to 1 W (×2)", "CH3NCH*": "C to 3 W; N to 3 W", "NH2*": "N to 2 W"}, "along_the_path": {"before": {"eV_against_the_top_on_the_structures_mesh": -0.28, "parting_N3–N8_Å": 1.46, "bonded": "C to 3 W; N to 1 W (×2)"}, "top": {"eV_against_the_top_on_the_structures_mesh": 0.0, "parting_N3–N8_Å": 1.81, "bonded": "C to 2 W; N to 1 W (×2)"}, "after": {"eV_against_the_top_on_the_structures_mesh": -1.69, "parting_N3–N8_Å": 3.37, "bonded": "C to 2 W; N to 2 W; N to 1 W"}}, "at_the_top": {"bonds_to_the_slab_Å": {"C1–W(s)": [2.19, 2.21], "N3–W(s)": [2.18], "N8–W(s)": [2.16]}, "own_bonds_Å": {"C1–N3": 1.42, "N3–C4": 1.47, "N3–N8": 1.81}, "bader_charge_e": -0.89, "bader_charges_e": {"C1": -0.28, "N3": -0.86, "C4": 0.31, "N8": -0.88}, "work_function_eV": {"clean": 5.02, "with_it": 4.02}, "d_band_centre_of_the_bonded_atoms_when_clean_eV": 0.0, "largest_move_of_a_slab_atom_Å": 0.15, "wavenumbers_cm-1": "471i 125 145 183 244 257 300 377 459 486 573 624 635 844 873 902 1052 1093 1125 1224 1378 1419 1433 1456 2872 2921 3003 3031 3300 3417", "structure_Å": "C1 0.00 0.00 1.69; H2 0.00 0.66 2.57; N3 -0.05 -1.38 2.02; C4 -0.70 -1.74 3.29; H5 -0.65 -2.82 3.44; H6 -1.76 -1.44 3.23; H7 -0.23 -1.20 4.13; N8 1.65 -1.96 2.19; H9 2.09 -1.24 2.78; H10 1.59 -2.85 2.71; W(s) -1.43 0.50 0.07; W(s) 1.35 0.52 0.04; W(s) -0.53 -2.15 0.05; W(s) 2.29 -2.14 0.13"}}, "run_times": ["a search for a fragment's poses with the learned potential PET-MAD (74 atoms): 256 s on 16 vCPUs (Intel Xeon).", "a search for a step's saddles with the learned potential PET-MAD (74 atoms): 1,056 s on 16 vCPUs (Intel Xeon).", "rev-vdW-DF2 search for a saddle and its ends in our DFT code, with the learned potential PET-MAD choosing the steps, 2 runs (74 atoms): 937 to 4,152 s each on 16 vCPUs (Intel Xeon).", "rev-vdW-DF2 relaxation of a slab in our DFT code (64 atoms): 78 s on 16 vCPUs (Intel Xeon).", "rev-vdW-DF2 single point on a slab in our DFT code, with a search for lower electronic states, 3 runs (64 to 74 atoms): 122 to 781 s each on 16 vCPUs (AMD EPYC, Intel Xeon).", "r²SCAN+rVV10 single point on a slab in our DFT code, with a search for lower electronic states, 2 runs (64 to 74 atoms): 151 to 174 s each on 16 vCPUs (AMD EPYC).", "optB88-vdW single point on a slab in our DFT code, with a search for lower electronic states, 2 runs (64 to 74 atoms): 45 to 59 s each on 16 vCPUs (AMD EPYC).", "RPBE single point on a slab in our DFT code, with a search for lower electronic states, 2 runs (64 to 74 atoms): 29 to 52 s each on 16 vCPUs (AMD EPYC).", "searches for saddles and their ends with a learned potential, and not DFT (74 atoms): 18 s on one shared H100.", "rev-vdW-DF2 force constants of an adsorbate by finite differences in our DFT code, 2 runs (74 atoms): 822 to 999 s each on 16 vCPUs (AMD EPYC)."]}